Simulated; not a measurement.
{"formula": "LiBeN", "space_group": "P2_1/c", "property": "infrared spectrum", "method": {"name": "r²SCAN, from the harmonic vibrations at Γ and the Born charges", "program": "dft", "known_error": "In our tests of r²SCAN on 200 measured infrared and Raman lines of 41 crystals, half of the frequencies were within 1.6% and nine in ten within 7%, soft ones worst, but no intensity was compared with a measurement."}, "notes": ["By symmetry, the optical modes are 9Ag + 9Bg, seen in Raman spectra alone; and 8Au + 7Bu, seen in infrared spectra alone.", "Only a few kinds of bond are examined in naming a mode's motion, so it may also stretch others.", "The lines are at their harmonic, transverse frequencies. Stability away from Γ wasn't calculated. Intensities are areas, averaged over directions and for a mole of the formula as it's written. A relative one has the largest as 100, and is null where symmetry forbids the line. Brackets give the direction of the field that is absorbed. Only the main shares of the kinetic energy are given.", "The remaining notes are on the crystal's structure and ground state.", "The gap in r²SCAN is typically 20 to 30% too narrow, by our tests."], "caution": "The crystal's structure or ground state is in some doubt; see the notes after the results.", "values": {"infrared_active_lines": 15, "strongest_line_cm-1": 921, "its_intensity_km_per_mol": 932, "total_intensity_km_per_mol": 2540, "highest_polar_longitudinal_frequency_cm-1": 1148, "lines": [{"frequency_cm-1": 284, "symmetry": "Au (∥ b)", "relative_intensity": 4, "raman_active": false, "kinetic_energy": "Li 94%"}, {"frequency_cm-1": 298, "symmetry": "Bg", "relative_intensity": null, "raman_active": true, "kinetic_energy": "Li 71%, Be 25%"}, {"frequency_cm-1": 299, "symmetry": "Ag", "relative_intensity": null, "raman_active": true, "kinetic_energy": "Li 43%, N 33%, Be 23%"}, {"frequency_cm-1": 304, "symmetry": "Au (∥ b)", "relative_intensity": 0, "raman_active": false, "kinetic_energy": "N 50%, Li 29%, Be 21%"}, {"frequency_cm-1": 320, "symmetry": "Bu (⊥ b)", "relative_intensity": 17, "raman_active": false, "kinetic_energy": "Li 74%, N 15%"}, {"frequency_cm-1": 325, "symmetry": "Ag", "relative_intensity": null, "raman_active": true, "kinetic_energy": "Li 54%, N 42%"}, {"frequency_cm-1": 358, "symmetry": "Bg", "relative_intensity": null, "raman_active": true, "kinetic_energy": "N 74%"}, {"frequency_cm-1": 385, "symmetry": "Ag", "relative_intensity": null, "raman_active": true, "kinetic_energy": "Li 52%, Be 26%, N 22%"}, {"frequency_cm-1": 414, "symmetry": "Bg", "relative_intensity": null, "raman_active": true, "kinetic_energy": "Li 87%"}, {"frequency_cm-1": 430, "symmetry": "Au (∥ b)", "relative_intensity": 0, "raman_active": false, "kinetic_energy": "Li 58%, N 39%"}, {"frequency_cm-1": 431, "symmetry": "Bu (⊥ b)", "relative_intensity": 4, "raman_active": false, "kinetic_energy": "Li 76%, Be 20%"}, {"frequency_cm-1": 432, "symmetry": "Ag", "relative_intensity": null, "raman_active": true, "kinetic_energy": "N 61%, Li 24%"}, {"frequency_cm-1": 442, "symmetry": "Bu (⊥ b)", "relative_intensity": 31, "raman_active": false, "kinetic_energy": "Li 67%, N 33%"}, {"frequency_cm-1": 459, "symmetry": "Au (∥ b)", "relative_intensity": 19, "raman_active": false, "kinetic_energy": "Li 75%, N 18%"}, {"frequency_cm-1": 479, "symmetry": "Bg", "relative_intensity": null, "raman_active": true, "kinetic_energy": "Li 60%, Be 31%"}, {"frequency_cm-1": 509, "symmetry": "Ag", "relative_intensity": null, "raman_active": true, "kinetic_energy": "Li 75%, Be 16%"}, {"frequency_cm-1": 576, "symmetry": "Bu (⊥ b)", "relative_intensity": 2, "raman_active": false, "kinetic_energy": "N 76%, Li 15%"}, {"frequency_cm-1": 579, "symmetry": "Ag", "relative_intensity": null, "raman_active": true, "kinetic_energy": "Li 45%, Be 41%"}, {"frequency_cm-1": 580, "symmetry": "Au (∥ b)", "relative_intensity": 1, "raman_active": false, "kinetic_energy": "Be 78%"}, {"frequency_cm-1": 614, "symmetry": "Bg", "relative_intensity": null, "raman_active": true, "kinetic_energy": "N 91%"}, {"frequency_cm-1": 626, "symmetry": "Bg", "relative_intensity": null, "raman_active": true, "kinetic_energy": "Be 52%, Li 44%"}, {"frequency_cm-1": 637, "symmetry": "Ag", "relative_intensity": null, "raman_active": true, "kinetic_energy": "N 68%, Be 29%"}, {"frequency_cm-1": 645, "symmetry": "Bu (⊥ b)", "relative_intensity": 10, "raman_active": false, "kinetic_energy": "Be 63%, N 25%"}, {"frequency_cm-1": 698, "symmetry": "Au (∥ b)", "relative_intensity": 11, "raman_active": false, "kinetic_energy": "N 74%, Be 25%"}, {"frequency_cm-1": 703, "symmetry": "Ag", "relative_intensity": null, "raman_active": true, "kinetic_energy": "Be 80%, N 17%", "motion": "stretches Be–N"}, {"frequency_cm-1": 720, "symmetry": "Bg", "relative_intensity": null, "raman_active": true, "kinetic_energy": "Be 80%", "motion": "stretches Be–N"}, {"frequency_cm-1": 825, "symmetry": "Bg", "relative_intensity": null, "raman_active": true, "kinetic_energy": "N 76%, Be 23%", "motion": "stretches Be–N"}, {"frequency_cm-1": 841, "symmetry": "Au (∥ b)", "relative_intensity": 27, "raman_active": false, "kinetic_energy": "Be 79%", "motion": "stretches Be–N"}, {"frequency_cm-1": 903, "symmetry": "Bu (⊥ b)", "relative_intensity": 10, "raman_active": false, "kinetic_energy": "Be 79%", "motion": "stretches Be–N"}, {"frequency_cm-1": 913, "symmetry": "Au (∥ b)", "relative_intensity": 35, "raman_active": false, "kinetic_energy": "Be 55%, N 42%", "motion": "stretches Be–N"}, {"frequency_cm-1": 921, "symmetry": "Bu (⊥ b)", "relative_intensity": 100, "raman_active": false, "kinetic_energy": "Be 58%, N 41%", "motion": "stretches Be–N"}, {"frequency_cm-1": 1024, "symmetry": "Ag", "relative_intensity": null, "raman_active": true, "kinetic_energy": "Be 65%, N 34%", "motion": "stretches Be–N"}, {"frequency_cm-1": 1040, "symmetry": "Bg", "relative_intensity": null, "raman_active": true, "kinetic_energy": "Be 74%, N 25%", "motion": "stretches Be–N"}]}, "structure": {"cell": {"a": 4.518, "b": 4.722, "c": 5.777, "beta": 125.09}, "sites": [["Li", "4e", 0.1763, 0.042, 0.4119], ["Be", "4e", 0.4189, 0.6073, 0.6071], ["N", "4e", 0.3482, 0.6958, 0.3001]], "relaxed_in": "r²SCAN", "starting_structure": "a measured one from the Crystallography Open Database"}, "ground_state": {"method": "r²SCAN", "program": "dft", "energy_above_hull_meV_per_atom": 0, "magnetic_order": "none"}, "notes_on_the_results": {"notes": ["The Born charges, as means over directions and each element's atoms, are 0.96 for Li, 1.47 for Be and −2.42 for N. A line's dipole needn't follow from the mean Born charges, since their principal values run from 0.54 to 2.10 for Be and from −3.19 to −1.71 for N.", "The remaining notes are on the crystal's structure and ground state.", "Only estimates put some other structures of this formula higher, so one may still be lower. They rest partly on a stored DFT result in the DFT code's r²SCAN+rVV10, shifted by a fit to the scale of the DFT code's r²SCAN, and partly on structures that a learned potential relaxed, and DFT didn't."]}, "run_times": {"this_property": ["r²SCAN DFPT Γ-point phonons, permittivity and Born charges with their ground state (12 atoms, 90 k-points, further k-points of its own for the field's response): 19 s on 16 vCPUs (AMD EPYC)."]}}